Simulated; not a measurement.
{"formula": "LaAu6In2", "space_group": "Immm", "property": "Bader charges", "method": {"name": "r²SCAN, with Bader's analysis of the density", "program": "our DFT code", "known_error": "In our tests on over 100 crystals, our DFT code's and VASP's mean charges of an element differed by 0.01 e in the median, and by about 0.3 e at most, in perchlorates, where our DFT code's match a calculation with all the electrons."}, "notes": ["Sites are numbered by element in the order of the structure's list, and are given only where an element's atoms differ by 0.05 e or more.", "A Bader charge is not an oxidation state: in a salt it's usually smaller, and in an alloy it also counts how the atoms share the space.", "Our own script averages the atoms' charges, and gives any maximum of the density on a bond between two like atoms of a non-metal or metalloid to those atoms.", "Electrons between the atoms, as in an electride, count as an atom's unless the density has a maximum there.", "The values leave out spin–orbit coupling."], "structure": {"cell": {"a": 3.755, "b": 7.833, "c": 13.531}, "sites": [["La", "2a", 0, 0, 0], ["Au", "4h", 0, 0.175, 0.5], ["Au", "8l", 0, 0.3227, 0.3195], ["In", "4j", 0.5, 0, 0.3597]], "relaxed_in": "r²SCAN", "starting_structure": "a calculated one from the Alexandria database"}, "values": {"mean_charges_e": {"La": 1.74, "Au": -0.56, "In": 0.81}, "charges_of_unlike_sites_e": {"Au1": -0.71, "Au2": -0.48}, "mean_basin_volumes_Å3": {"La": 21.2, "Au": 23.4, "In": 18.5}}, "ground_state": {"method": "r²SCAN", "program": "our DFT code", "energy_above_hull_meV_per_atom": 109, "magnetic_order": "none"}, "run_times": {"this_property": ["Our DFT code, r²SCAN single point with Bader charges (9 atoms, 540 k-points): 22 s on 4 vCPUs (AMD EPYC)."]}}